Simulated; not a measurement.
{"property": "XPS core-level shifts at a defect", "host": "hafnon, HfSiO₄", "formula": "HfSiO4", "space_group": "I4_1/amd", "defect": "a vacancy of O next to an interstitial H", "symbol": "v_O–H_i(-1)", "charge": -1, "series": ["Core-level shifts of the host's atoms around an interstitial guest next to a vacancy of O in hafnon, HfSiO₄"], "method": "Every value is calculated by DFT, and not measured, in the plane-wave PAW program VASP 6.6.1. The cell has 180 sites, on a lattice from r²SCAN in our DFT code, with one mean-value k-point, a cutoff of 410 eV and the PAW files H, Hf_sv_GW, O and Si_GW. The start is the lowest state of this charge in an earlier search of many sites, shapes and spins, in r²SCAN and HSE06. Its relaxation is in the meta-GGA r²SCAN, as a closed shell. That state's bonds, charges and core levels are used to choose at most three atoms, within 5.5 Å of the defect. On that structure, r²SCAN, the screened hybrid HSE06 and the GGA PBEsol give each one's binding energy as the difference of two total energies (ΔSCF), without and with a whole core hole. Its electron leaves the cell, the valence electrons relax, and the atoms and the other core electrons are held. The hole has no spin, and there is no spin–orbit coupling. Such an energy holds a constant of the PAW file, so only its shift is given, from a reference in the same supercell. Our own code aligns each cell with the perfect one by its far atoms' core levels, and takes out the potential of a charged defect's images, as Kumagai and Oba's point charges (Phys. Rev. B 89, 195205) in the crystal's calculated static permittivity. Bader charges are from critic2, with the smooth valence density summed in the whole density's basins, so they can differ from all-electron ones. The warm-ups start from neutral atoms' density, which in a charged cell draws a harmless warning from VASP's mixer (BRMIX).", "definitions": "A positive shift is to a higher binding energy. It's that between two peaks of one sample, with one Fermi level, in the limit of few defects. A defect that moves the Fermi level also moves all the peaks together, which isn't counted. A charged defect's own potential is counted, with no screening by free carriers or by a nearby defect of the other sign. The initial-state part is from the Kohn–Sham core level in the ground state, and the screening part is the rest, which is negative where the electrons screen the hole better than at the reference. The final state is the one that an SCF with a closed shell reached, and there are no satellites, widths or intensities. Few atoms lie beside a dilute defect, so a shift doesn't show that its peak could be seen. A small v is a vacancy.", "lab_check": "This method missed its lab check, whose mark was a mean miss of 25%. On 36 shifts of a host's atom with one or two known bonds changed, r²SCAN's mean miss was 0.63 eV, or 56% of the measured shifts' mean size (59% in HSE06 and 52% in PBEsol). Of the 34 that were measured at 0.3 eV or more, it gave 33 the right sign and 1 almost no shift, but it gave the smaller shift of Si–H in silicon the wrong sign. All are lines of O, C, Si, Ge or As, so no metal's line was checked, and none was measured at a lone defect in a bulk crystal. They are of the same bond at a surface, at an interface or in a film, where its strain, screening and charge differ. Our shift was too large in 13 of the 14 where our defect was charged (mostly O–H), and too small in 15 of the 22 where it was neutral. On 6 shifts between two forms of a guest, mostly in heavily doped or implanted samples, r²SCAN's mean miss was 2.55 eV (89%), with every sign right. Most of that miss is from two shifts in SiO₂ between forms of opposite charge, which it made about 2.5 times too large.", "known_error": "In our tests in r²SCAN, a cell about twice as large moved 35 shifts at 16 charged defects by a mean 0.02 eV (1.5% of their mean size) and at most 0.08, and 12 shifts at 6 neutral ones by a mean 0.04 eV (6%) and at most 0.15, at a deep defect in silicon. A cutoff of 600 eV with harder PAW files for the light elements moved 20 shifts by a mean 0.01 eV (0.7%). Like atoms' core levels in the perfect cells differ by up to 0.04 eV, and mostly by under 0.01, so a shift of under 0.1 eV means little. Searching 61 defects again, with three times the random moves, found a lower state at 7 of their 183 stable charges (4%).", "notes": ["Any electrons in the empty site are counted in its neighbours' Bader charges, and can be shared out unevenly among like atoms, so only their sum is reliable.", "H has no core level.", "In our tests on a few gas molecules, this PAW file for Hf, with its frozen core, made Hf 4f shifts from the HfO₂ molecule's line about 0.3 eV (19%) larger than all-electron ΔSCF's in PySCF.", "In our tests on a few gas molecules, the frozen core of this PAW file for Si made Si 2p shifts about 10% larger than all-electron ΔSCF's in PySCF with bonds to F or Cl, and about 20% with bonds to O."], "lines": [{"line": "Hf 4f", "atom": "Hf3", "which": "the Hf whose bonds the defect changes most, or one of several such, which is on or near a site of its own, 1.8 Å from the nearest part of the defect", "neighbours_in_r²SCAN": "1 H at 1.92 Å and 7 O at 2.15 to 2.53 Å", "Bader_charge_in_r²SCAN_e": 2.5, "against": "the line of Hf in the perfect crystal", "shift_eV": {"r²SCAN": -1.15, "HSE06": -1.19, "PBEsol": -1.04}, "agreement_between_methods": "The three methods agree on the sign. They span 0.15 eV, or 13% of their mean size.", "parts_in_r²SCAN_eV": {"initial_state": -0.61, "screening": -0.54}, "alignment_and_images_included_in_r²SCAN_eV": -0.28, "reference_sites_in_r²SCAN": [{"neighbours": "8 O at 2.12 to 2.26 Å", "Bader_charge_e": 2.74}]}, {"line": "O 1s", "atom": "O18", "which": "of the O at and around the defect, the one with the largest initial-state shift, which is on or near a site of its own, 4.1 Å from the nearest part of the defect", "neighbours_in_r²SCAN": "1 Si at 1.62 Å and 2 Hf at 2.24 to 2.32 Å", "Bader_charge_in_r²SCAN_e": -1.49, "against": "the line of O in the perfect crystal", "shift_eV": {"r²SCAN": -0.77, "HSE06": -0.78, "PBEsol": -0.73}, "agreement_between_methods": "The three methods agree on the sign. They span 0.05 eV, or 7% of their mean size.", "parts_in_r²SCAN_eV": {"initial_state": -0.68, "screening": -0.09}, "alignment_and_images_included_in_r²SCAN_eV": -0.27, "reference_sites_in_r²SCAN": [{"neighbours": "1 Si at 1.62 Å and 2 Hf at 2.12 to 2.26 Å", "Bader_charge_e": -1.48}]}, {"line": "Si 2p", "atom": "Si2", "which": "the Si whose bonds the defect changes most, or one of several such, which is on or near a site of its own, 1.4 Å from the nearest part of the defect", "neighbours_in_r²SCAN": "3 O at 1.68 to 1.71 Å", "Bader_charge_in_r²SCAN_e": 1.94, "against": "the line of Si in the perfect crystal", "shift_eV": {"r²SCAN": -1.88, "HSE06": -1.86, "PBEsol": -1.68}, "agreement_between_methods": "The three methods agree on the sign. They span 0.20 eV, or 11% of their mean size.", "parts_in_r²SCAN_eV": {"initial_state": -1.1, "screening": -0.78}, "alignment_and_images_included_in_r²SCAN_eV": -0.28, "reference_sites_in_r²SCAN": [{"neighbours": "4 O at 1.62 Å", "Bader_charge_e": 3.19}]}], "structure_in_r²SCAN": {"shape": "One H lies between the sites, with 2 Hf at 1.92 to 2.02 Å, 2 O at 2.17 to 2.18 Å and 1 Si at 2.20 Å. A 3-fold site of O is empty, 1.10 Å from the H. Of the host's other atoms, these have drawn together: Hf–Si from 3.61 to 3.02 Å.", "largest_force_eV_per_Å": 0.03, "triplet_above_the_closed_shell_at_this_structure_and_k_point_eV": 1.89, "nearest_and_most_shifted_atoms": {"columns": "atom, x, y and z (Å from the defect's middle), Bader charge (e), and initial-state shift (eV; Hf 4f, O 1s and Si 2p) from its own site in the perfect crystal, or for one of the defect's own atoms from its reference", "rows": ["H1 0.057 -0.454 0.307 -0.52 –", "Si2 -0.950 0.584 -1.351 +1.94 -1.10", "Hf3 1.736 0.440 0.030 +2.50 -0.61", "Hf4 -1.239 0.386 1.609 +2.65 -0.53", "O5 -1.432 -1.712 1.267 -1.47 -0.35", "O6 0.793 0.600 2.064 -1.49 -0.24", "O7 -2.278 0.456 -0.291 -1.48 -0.48", "O8 2.088 -1.632 0.513 -1.48 -0.42", "O9 -0.059 -2.821 -0.925 -1.49 -0.23", "O10 -1.168 -0.710 -2.441 -1.46 -0.62", "Si11 -1.299 -2.862 0.128 +3.19 -0.23", "O12 1.927 -0.756 -1.816 -1.48 -0.11", "O13 -1.238 2.519 1.199 -1.49 -0.34", "O14 -1.346 1.706 -2.540 -1.46 -0.64", "O15 2.091 1.705 -1.857 -1.49 -0.40", "O16 1.963 2.527 0.496 -1.49 -0.32", "O17 3.247 0.468 2.061 -1.49 -0.65", "O18 4.028 0.435 -0.299 -1.49 -0.68"]}, "primitive_cell_Å": ["3.2906 3.2906 2.9854", "-3.2906 -3.2906 2.9854", "3.2906 -3.2906 -2.9854"], "supercell_matrix": [[3, 1, 1], [-1, 0, 2], [-2, -3, -2]], "nearest_image_Å": 13.7}, "run_times": ["r²SCAN relaxation in VASP, with core levels and a triplet's single point (180 atoms): 1,522 s on 16 vCPUs (AMD EPYC).", "r²SCAN relaxation of the perfect cell in VASP, with core levels (180 atoms): 632 s on 16 vCPUs (AMD EPYC).", "r²SCAN single point in VASP, and its Bader charges in critic2, 2 runs (180 atoms): 389 to 474 s each on 16 vCPUs (AMD EPYC, Intel Xeon).", "r²SCAN single points without a core hole and with each, in VASP, from a semilocal warm-up, 4 runs (180 atoms): 908 to 1,343 s each on 16 vCPUs (AMD EPYC).", "HSE06 single point without a core hole, in VASP, from a semilocal warm-up, 2 runs (180 atoms): 2,729 to 2,858 s each on 16 vCPUs (AMD EPYC).", "HSE06 single point with a core hole, in VASP, from a semilocal warm-up, 6 runs (180 atoms): 2,060 to 2,689 s each on 16 vCPUs (AMD EPYC).", "PBEsol single points without a core hole and with each, in VASP, from a semilocal warm-up, 4 runs (180 atoms): 298 to 845 s each on 16 vCPUs (AMD EPYC).", "PBEsol single point without a core hole, in VASP, from a semilocal warm-up (180 atoms): 259 s on 16 vCPUs (AMD EPYC)."]}